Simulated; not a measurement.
{"series": "Core levels of the products of the adsorption of the compounds MCl3 on bare Mo(110)", "what_changes": "the central atom M", "about": "These values are gathered from the members' own records, and the series may have further members that aren't given here. A pair of members is compared in the methods that have both. The methods disagree on it if two put it in opposite orders, each by more than any stated margin, and it's otherwise too close to tell if one is within that margin. Signs are counted likewise. A percentage is null where the mean size is within the margin. Agreement between methods doesn't show that they're right.", "quantities": [{"quantity": "shift of the named atom's line from the free molecule's, in eV", "methods_and_checks": ["Plane-wave PAW DFT in VASP 6.6.1, as the difference of total energies with and without a core hole, corrected on a surface for the hole's periodic images. Each functional takes the same structure, which r²SCAN+rVV10 in our DFT code relaxed, mostly from a learned potential's proposal. Each element's binding energies are tied to one measured line, so the functionals' agreement on their size shows little, and it's their changes between members that test them. The runs have a frozen core, and on our test molecules r²SCAN's 2p shifts of Al, Si, P and S were on average 6 to 7% larger than all-electron PySCF's, by up to 0.6 eV, and some metals' were off by as large a share or more. A small shift whose initial- and final-state parts nearly cancel can be off by a larger one. A member with unlike atoms of an element gives the sort that its note names. Unless the quantity names an element, that atom can be of another element from one member to the next, as the one that binds comes first. Outside metals each face has its own zero, its vacuum level, so a change of binding energy between faces includes that of their potentials, and spectra wouldn't show it as it stands. Members can differ in their site and coverage, and their own records have the known errors."], "members": [{"member": "BCl3", "note": "1s of B in BCl, bonded to Cl, and to 4 Mo of the surface; counted from free BCl3's B bonded to 3 Cl; its sort is unchecked against measurements", "r²SCAN": -6.96, "RPBE": -6.72, "PBEsol": -6.39}, {"member": "AlCl3", "note": "2p3/2 of Al in AlCl, bonded to Cl, and to 4 Mo of the surface; counted from free AlCl3's Al bonded to 3 Cl; its sort is unchecked against measurements", "r²SCAN": -5.52, "RPBE": -5.39, "PBEsol": -5.08}, {"member": "PCl3", "note": "2p3/2 of P, bonded to 4 Mo of the surface; counted from free PCl3's P bonded to 3 Cl; its own record has a doubt; its sort is unchecked against measurements", "r²SCAN": -7.29, "RPBE": -7.11, "PBEsol": -6.77}, {"member": "InCl3", "note": "3d5/2 of In, bonded to 4 Mo of the surface; counted from free InCl3's In bonded to 3 Cl; its sort is unchecked against measurements", "r²SCAN": -5.46, "RPBE": -5.3, "PBEsol": -5.08}], "agreement": {"margin": 0.1, "all methods": {"on_each_member's_sign": {"agree": 4, "disagree": 0}, "on_each_pair's_order": {"agree": 5, "disagree": 0, "too_close_to_tell": 1}}, "RPBE against r²SCAN": {"on_each_member's_sign": {"agree": 4, "disagree": 0}, "on_each_pair's_order": {"agree": 5, "disagree": 0, "too_close_to_tell": 1}, "mean_difference": 0.177, "mean_absolute_difference_as_percent_of_the_mean_size": 2.8, "mean_absolute_difference_in_changes_between_members_as_percent_of_their_mean_size": 5.1}, "PBEsol against r²SCAN": {"on_each_member's_sign": {"agree": 4, "disagree": 0}, "on_each_pair's_order": {"agree": 5, "disagree": 0, "too_close_to_tell": 1}, "mean_difference": 0.478, "mean_absolute_difference_as_percent_of_the_mean_size": 7.6, "mean_absolute_difference_in_changes_between_members_as_percent_of_their_mean_size": 9.4}}}, {"quantity": "Cl 2p3/2 binding energy from the Fermi level, in eV", "methods_and_checks": ["Plane-wave PAW DFT in VASP 6.6.1, as the difference of total energies with and without a core hole, corrected on a surface for the hole's periodic images. Each functional takes the same structure, which r²SCAN+rVV10 in our DFT code relaxed, mostly from a learned potential's proposal. Each element's binding energies are tied to one measured line, so the functionals' agreement on their size shows little, and it's their changes between members that test them. The runs have a frozen core, and on our test molecules r²SCAN's 2p shifts of Al, Si, P and S were on average 6 to 7% larger than all-electron PySCF's, by up to 0.6 eV, and some metals' were off by as large a share or more. A small shift whose initial- and final-state parts nearly cancel can be off by a larger one. A member with unlike atoms of an element gives the sort that its note names. Unless the quantity names an element, that atom can be of another element from one member to the next, as the one that binds comes first. Outside metals each face has its own zero, its vacuum level, so a change of binding energy between faces includes that of their potentials, and spectra wouldn't show it as it stands. Members can differ in their site and coverage, and their own records have the known errors."], "members": [{"member": "BCl3", "note": "2p3/2 of Cl, bonded to 3 Mo of the surface; its sort is unchecked against measurements", "r²SCAN": 199.36, "RPBE": 199.4, "PBEsol": 199.45}, {"member": "AlCl3", "note": "2p3/2 of Cl, bonded to 3 Mo of the surface; its sort is unchecked against measurements", "r²SCAN": 199.42, "RPBE": 199.46, "PBEsol": 199.51}, {"member": "PCl3", "note": "2p3/2 of Cl, bonded to 3 Mo of the surface; its own record has a doubt; its sort is unchecked against measurements", "r²SCAN": 199.31, "RPBE": 199.35, "PBEsol": 199.41}, {"member": "GaCl3", "note": "2p3/2 of Cl, bonded to 3 Mo of the surface; its sort is unchecked against measurements", "r²SCAN": 199.33, "RPBE": 199.38, "PBEsol": 199.42}, {"member": "InCl3", "note": "2p3/2 of Cl, bonded to 3 Mo of the surface; its sort is unchecked against measurements", "r²SCAN": 199.35, "RPBE": 199.38, "PBEsol": 199.42}], "agreement": {"margin": 0.1, "all methods": {"on_each_member's_sign": {"agree": 5, "disagree": 0}, "on_each_pair's_order": {"agree": 0, "disagree": 0, "too_close_to_tell": 10}}, "RPBE against r²SCAN": {"on_each_member's_sign": {"agree": 5, "disagree": 0}, "on_each_pair's_order": {"agree": 1, "disagree": 0, "too_close_to_tell": 9}, "mean_difference": 0.04, "mean_absolute_difference_as_percent_of_the_mean_size": 0.0, "mean_absolute_difference_in_changes_between_members_as_percent_of_their_mean_size": null}, "PBEsol against r²SCAN": {"on_each_member's_sign": {"agree": 5, "disagree": 0}, "on_each_pair's_order": {"agree": 0, "disagree": 0, "too_close_to_tell": 10}, "mean_difference": 0.088, "mean_absolute_difference_as_percent_of_the_mean_size": 0.0, "mean_absolute_difference_in_changes_between_members_as_percent_of_their_mean_size": null}}}, {"quantity": "shift from the substrate's own line, of a surface atom that the species has changed, in eV", "methods_and_checks": ["Plane-wave PAW DFT in VASP 6.6.1, as the difference of total energies with and without a core hole, corrected on a surface for the hole's periodic images. Each functional takes the same structure, which r²SCAN+rVV10 in our DFT code relaxed, mostly from a learned potential's proposal. Each element's binding energies are tied to one measured line, so the functionals' agreement on their size shows little, and it's their changes between members that test them. The runs have a frozen core, and on our test molecules r²SCAN's 2p shifts of Al, Si, P and S were on average 6 to 7% larger than all-electron PySCF's, by up to 0.6 eV, and some metals' were off by as large a share or more. A small shift whose initial- and final-state parts nearly cancel can be off by a larger one. A member with unlike atoms of an element gives the sort that its note names. Unless the quantity names an element, that atom can be of another element from one member to the next, as the one that binds comes first. Outside metals each face has its own zero, its vacuum level, so a change of binding energy between faces includes that of their potentials, and spectra wouldn't show it as it stands. Members can differ in their site and coverage, and their own records have the known errors."], "members": [{"member": "BCl3", "note": "3d5/2 of surface Mo bonded to 10 Mo, and to B and Cl of the species; its sort is unchecked against measurements", "r²SCAN": -0.16, "RPBE": -0.17, "PBEsol": -0.18}, {"member": "AlCl3", "note": "3d5/2 of surface Mo bonded to 10 Mo, and to Cl of the species; its sort is unchecked against measurements", "r²SCAN": -0.15, "RPBE": -0.17, "PBEsol": -0.16}, {"member": "PCl3", "note": "3d5/2 of surface Mo bonded to 10 Mo, and to P of the species; its own record has a doubt; its sort is unchecked against measurements", "r²SCAN": -0.18, "RPBE": -0.2, "PBEsol": -0.21}, {"member": "GaCl3", "note": "3d5/2 of surface Mo bonded to 10 Mo, and to Cl of the species; its sort is unchecked against measurements", "r²SCAN": -0.15, "RPBE": -0.16, "PBEsol": -0.16}, {"member": "InCl3", "note": "3d5/2 of surface Mo bonded to 10 Mo, and to Cl of the species; its sort is unchecked against measurements", "r²SCAN": -0.17, "RPBE": -0.19, "PBEsol": -0.18}], "agreement": {"margin": 0.1, "all methods": {"on_each_member's_sign": {"agree": 5, "disagree": 0}, "on_each_pair's_order": {"agree": 0, "disagree": 0, "too_close_to_tell": 10}}, "RPBE against r²SCAN": {"on_each_member's_sign": {"agree": 5, "disagree": 0}, "on_each_pair's_order": {"agree": 0, "disagree": 0, "too_close_to_tell": 10}, "mean_difference": -0.016, "mean_absolute_difference_as_percent_of_the_mean_size": 9.9, "mean_absolute_difference_in_changes_between_members_as_percent_of_their_mean_size": null}, "PBEsol against r²SCAN": {"on_each_member's_sign": {"agree": 5, "disagree": 0}, "on_each_pair's_order": {"agree": 0, "disagree": 0, "too_close_to_tell": 10}, "mean_difference": -0.016, "mean_absolute_difference_as_percent_of_the_mean_size": 9.9, "mean_absolute_difference_in_changes_between_members_as_percent_of_their_mean_size": null}}}]}